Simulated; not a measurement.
{"material": "amorphous SiO₂/largely crystalline HfO₂ with an oxide layer of 75% Nb and 25% Ac", "family": "dipole layers between amorphous silica and largely crystalline hafnia", "design": {"dopant": "Ac", "codopant": "Nb", "share": 75}, "added_cations_1e14_per_cm2": {"Ac": 1.81, "Nb": 5.44}, "method": "Learned potentials made this structure. NEP89 quenched the two films, and PET-MAD relaxed them, and then, with every mass set to 25 u, melted the middle of the stack at 5000 K, held it at 3200 K for 4.5 ps, cooled it to 1400 K in 9 ps and then to 100 K, and relaxed it. r²SCAN at 500 eV (PAW, Γ point, dipole correction) then relaxed it for up to 12 steps, towards 0.12 eV/Å. Atoms tagged 0 stayed where the potentials put them, and those tagged 2 moved as one body. The undoped stacks' and crystalline oxides' values were calculated beforehand in the DFT code, with the same PAW files. A threshold shift is the vacuum step of a blank, which is the same stack with a layer of HfO₂, less this stack's.", "check_against_measurements": "This method missed its check: for six elements, differences between mean shifts were 0.32 V off, where 0.25 was allowed and predicting no change gives 0.44. That supports a large change's direction, and not its size. The other quantities are unchecked. No measured shift was compared for Ac. No measured shift was compared for Nb.", "limits": "There is no silicon channel, gate metal or fixed charge, and the layer was put at the interface by hand. The potentials have no explicit long-range electrostatics. PET-MAD's energies favour large dipoles more than r²SCAN's do, so it probably exaggerates differences between layers. The slab's free faces can set its gap. The melt's height is fixed by an assumed volume for each oxide, which the added thickness mostly repeats.", "note": "This is one small glass. Its step scatters from glass to glass by 0.6 to 1.2 V, depending on the layer, so only the mean of many is a prediction. A state's shares are as the DFT code divides it among the atoms, and another division would give other shares.", "zero_of_the_shifts": "The blank only adds HfO₂ to HfO₂, which should shift nothing, yet its vacuum step lies 0.26 ± 0.05 V from that of the stack with no layer, for an unknown cause. So the zero of these shifts is unsure by about that much, and those from the blank were mostly more negative than the measured ones. This layer's mean shift is negative from the blank and positive from the stack with no layer, so the calculation doesn't show which way it moves a threshold.", "threshold_shift_of_all_cells_V": {"mean": -0.181, "standard_error": 0.074, "cells": 128, "mean_from_the_stack_with_no_layer": 0.084}, "r2SCAN": {"vacuum_step_hafnia_less_silica_eV": -1.991, "slab_gap_eV": 3.197, "highest_filled_state_shares": {"O": 0.95, "Si": 0.02, "Hf": 0.01, "Nb": 0.01, "Ac": 0.02}, "lowest_empty_state_shares": {"O": 0.32, "Si": 0.0, "Hf": 0.06, "Nb": 0.62, "Ac": 0.0}, "threshold_shift_V": 1.257, "largest_force_left_eV_per_angstrom": 0.061, "dopants": {"Ac": {"effective_coordination_number": 5.35, "oxygen_bond_angstrom": 2.534, "share_of_its_oxygens_on_Si": 0.33, "share_of_its_oxygens_on_Hf": 0.56}, "Nb": {"effective_coordination_number": 4.42, "oxygen_bond_angstrom": 1.903, "share_of_its_oxygens_on_Si": 0.37, "share_of_its_oxygens_on_Hf": 0.44}}, "Si_O_Si_bridges": 40, "oxygens_on_one_Si": 16, "O_O_bonds": 0}, "structure_from_the_learned_potentials": {"cell_angstrom": [10.5, 10.5, 30.0], "elements": "O O Si O O O O O O O Si O O O Si Si O O Si Si O O Si Si O O Si O Si Si O Si Si Si Si Si O Si Si O Si O Si O O O O O Si O O O O O O Si O O O O O O O Si O O Si O O O O O O Hf Hf Hf O O O Hf O O O O O Hf O O O Hf Hf Hf O O O Hf O O O O O Hf O O O O O O O Hf O O O O Hf O Hf O O Hf Hf O O O Hf O O O O O Hf O Hf Hf Hf Hf O Hf O O O Hf O Hf Nb Ac O O O O O Nb O Nb O O O Ac O O O O O Nb O O Nb Nb O O", "tags": "10100010110100101111011010000011100011111111101011110000100000100001011122112221211122111112122221211212212122121111121221112222222111121112222111111111111111111111111111", "positions_angstrom": [[8.541, 8.827, 10.194], [10.096, 2.97, 6.242], [1.184, 10.022, 11.518], [10.276, 7.886, 8.365], [8.275, 9.634, 7.722], [0.673, 5.413, 7.483], [10.47, 3.73, 11.19], [6.567, 9.819, 5.577], [1.25, 6.345, 9.913], [3.202, 2.198, 11.531], [7.968, 6.648, 6.591], [4.512, 4.38, 13.443], [10.433, 0.871, 7.786], [6.603, 4.826, 8.583], [5.86, 4.026, 12.701], [10.237, 1.318, 6.232], [3.288, 0.383, 16.849], [5.67, 5.103, 16.358], [6.969, 6.112, 16.249], [2.375, 5.609, 10.817], [8.426, 7.992, 5.735], [5.824, 4.156, 11.052], [3.957, 1.047, 15.472], [3.906, 7.888, 8.141], [3.687, 6.45, 11.18], [9.047, 0.356, 5.607], [1.273, 0.52, 8.617], [5.052, 3.951, 6.761], [8.095, 9.594, 6.109], [8.754, 8.41, 8.673], [3.088, 7.321, 17.176], [4.88, 7.49, 10.851], [3.124, 2.674, 9.924], [2.573, 0.771, 6.077], [4.541, 2.48, 7.212], [5.128, 10.182, 6.242], [2.608, 9.521, 12.043], [2.178, 1.943, 12.818], [8.884, 8.982, 11.764], [5.233, 8.307, 12.191], [6.715, 5.185, 10.151], [7.061, 5.06, 13.113], [0.48, 4.374, 12.594], [2.808, 4.259, 10.038], [1.658, 5.449, 12.269], [2.347, 10.496, 7.513], [2.89, 1.288, 14.158], [4.578, 6.407, 7.992], [9.194, 3.674, 10.199], [8.332, 2.332, 10.513], [6.228, 6.692, 10.446], [8.29, 4.991, 10.504], [7.896, 7.128, 8.16], [5.435, 1.147, 6.924], [3.135, 2.264, 6.416], [9.962, 4.317, 7.204], [2.478, 3.722, 17.179], [4.354, 2.448, 8.818], [2.32, 7.533, 7.902], [6.473, 6.124, 6.234], [8.878, 5.3, 6.481], [1.109, 0.936, 5.397], [4.295, 8.399, 9.632], [0.96, 6.769, 8.377], [9.624, 3.639, 8.651], [4.681, 8.892, 7.127], [5.628, 5.337, 7.384], [1.856, 1.901, 9.269], [3.78, 10.468, 5.318], [1.004, 0.976, 12.228], [1.36, 3.24, 13.387], [1.061, 10.046, 9.886], [5.714, 5.642, 22.672], [6.969, 2.14, 24.253], [8.651, 3.756, 19.25], [5.966, 5.505, 20.482], [8.438, 5.644, 22.858], [5.715, 2.14, 22.671], [5.677, 0.391, 24.628], [3.994, 9.21, 13.388], [5.676, 7.397, 24.627], [9.839, 0.441, 21.062], [7.368, 2.523, 16.624], [6.768, 7.015, 14.917], [0.422, 3.892, 24.619], [9.554, 7.392, 23.146], [7.494, 1.926, 19.141], [9.829, 7.546, 20.928], [4.481, 5.601, 19.069], [3.365, 0.301, 19.103], [5.967, 2.192, 20.585], [6.971, 9.139, 24.253], [4.62, 0.501, 20.81], [3.19, 2.143, 22.867], [5.718, 9.137, 22.669], [9.552, 3.892, 23.145], [0.423, 0.392, 24.62], [3.017, 7.974, 14.508], [8.439, 9.141, 22.859], [4.575, 3.808, 20.956], [7.083, 7.224, 20.321], [4.302, 7.395, 23.157], [9.362, 5.667, 19.355], [8.119, 7.39, 24.676], [2.864, 3.892, 24.679], [4.568, 9.093, 19.06], [5.676, 3.894, 24.628], [1.915, 5.613, 19.023], [8.117, 3.892, 24.671], [1.714, 9.141, 24.253], [9.862, 3.776, 20.964], [0.422, 7.392, 24.62], [10.362, 7.341, 17.601], [7.192, 3.866, 20.892], [3.272, 7.326, 19.145], [2.109, 2.064, 18.96], [0.813, 2.107, 20.645], [0.465, 5.636, 22.663], [0.688, 1.357, 16.291], [1.716, 5.64, 24.252], [6.971, 5.642, 24.252], [4.631, 7.367, 20.998], [1.94, 0.358, 20.742], [7.539, 6.944, 17.501], [9.552, 0.393, 23.147], [3.187, 9.145, 22.867], [2.863, 0.393, 24.682], [3.188, 5.644, 22.866], [0.462, 2.14, 22.665], [8.118, 0.391, 24.674], [4.303, 0.393, 23.158], [7.173, 0.324, 21.014], [8.691, 7.624, 19.018], [0.77, 9.156, 20.536], [5.926, 9.002, 20.53], [4.304, 3.895, 23.156], [10.026, 1.999, 19.007], [3.179, 3.999, 19.241], [2.046, 9.249, 18.809], [0.464, 9.137, 22.665], [8.435, 2.141, 22.859], [1.716, 2.142, 24.251], [2.862, 7.392, 24.68], [0.577, 5.704, 20.539], [0.894, 2.682, 17.404], [3.429, 5.558, 15.136], [10.477, 9.064, 12.012], [8.176, 10.326, 12.316], [1.85, 3.87, 20.774], [9.989, 4.034, 17.424], [5.862, 0.658, 10.768], [5.941, 3.263, 17.188], [6.435, 2.501, 12.952], [7.167, 1.321, 11.646], [6.834, 4.468, 18.574], [9.597, 7.207, 15.028], [1.841, 7.444, 20.677], [1.627, 8.897, 16.367], [9.836, 9.451, 19.052], [4.825, 2.395, 18.761], [7.399, 9.386, 19.022], [8.353, 7.654, 12.518], [4.85, 10.4, 14.75], [10.031, 5.934, 16.399], [9.763, 5.057, 13.371], [8.254, 5.186, 15.736], [8.295, 6.308, 13.804], [8.485, 0.356, 19.637], [4.677, 2.43, 15.916], [1.085, 5.543, 15.63]]}, "structure_after_r2SCAN": {"cell_angstrom": [10.5, 10.5, 30.0], "elements": "O O Si O O O O O O O Si O O O Si Si O O Si Si O O Si Si O O Si O Si Si O Si Si Si Si Si O Si Si O Si O Si O O O O O Si O O O O O O Si O O O O O O O Si O O Si O O O O O O Hf Hf Hf O O O Hf O O O O O Hf O O O Hf Hf Hf O O O Hf O O O O O Hf O O O O O O O Hf O O O O Hf O Hf O O Hf Hf O O O Hf O O O O O Hf O Hf Hf Hf Hf O Hf O O O Hf O Hf Nb Ac O O O O O Nb O Nb O O O Ac O O O O O Nb O O Nb Nb O O", "tags": "10100010110100101111011010000011100011111111101011110000100000100001011122112221211122111112122221211212212122121111121221112222222111121112222111111111111111111111111111", "positions_angstrom": [[8.539, 8.842, 10.186], [10.096, 2.97, 6.242], [1.172, 9.92, 11.417], [10.276, 7.886, 8.365], [8.275, 9.634, 7.722], [0.673, 5.413, 7.483], [10.515, 3.632, 11.142], [6.567, 9.819, 5.577], [1.243, 6.327, 9.918], [3.23, 2.094, 11.476], [7.968, 6.648, 6.591], [4.462, 4.159, 13.306], [10.433, 0.871, 7.786], [6.603, 4.826, 8.583], [5.829, 3.823, 12.605], [10.237, 1.318, 6.232], [3.268, 0.194, 16.672], [5.588, 4.994, 16.106], [6.899, 5.978, 16.045], [2.348, 5.566, 10.821], [8.426, 7.992, 5.735], [5.811, 4.004, 10.966], [3.982, 0.862, 15.338], [3.906, 7.888, 8.141], [3.652, 6.411, 11.209], [9.047, 0.356, 5.607], [1.273, 0.52, 8.617], [5.052, 3.951, 6.761], [8.095, 9.594, 6.109], [8.754, 8.41, 8.673], [2.934, 7.116, 16.872], [4.867, 7.428, 10.854], [3.129, 2.646, 9.908], [2.573, 0.771, 6.077], [4.541, 2.48, 7.212], [5.128, 10.182, 6.242], [2.646, 9.462, 11.794], [2.187, 1.792, 12.717], [8.909, 8.868, 11.754], [5.218, 8.256, 12.186], [6.706, 5.1, 10.159], [7.026, 4.858, 13.033], [0.5, 4.213, 12.575], [2.795, 4.222, 10.049], [1.64, 5.349, 12.282], [2.347, 10.496, 7.513], [2.936, 0.976, 13.962], [4.578, 6.407, 7.992], [9.2, 3.592, 10.195], [8.379, 2.224, 10.503], [6.201, 6.591, 10.495], [8.279, 4.893, 10.53], [7.896, 7.128, 8.16], [5.435, 1.147, 6.924], [3.135, 2.264, 6.416], [9.962, 4.317, 7.204], [2.357, 3.395, 16.945], [4.354, 2.448, 8.818], [2.32, 7.533, 7.902], [6.473, 6.124, 6.234], [8.878, 5.3, 6.481], [1.109, 0.936, 5.397], [4.315, 8.354, 9.636], [0.96, 6.769, 8.377], [9.624, 3.639, 8.651], [4.681, 8.892, 7.127], [5.628, 5.337, 7.384], [1.846, 1.886, 9.275], [3.78, 10.468, 5.318], [0.982, 0.864, 12.144], [1.4, 3.075, 13.345], [0.969, 9.992, 9.809], [5.651, 5.364, 22.381], [6.906, 1.862, 23.963], [8.579, 3.491, 18.956], [5.88, 5.248, 20.185], [8.374, 5.366, 22.568], [5.652, 1.863, 22.381], [5.614, 0.114, 24.338], [3.969, 9.293, 13.248], [5.612, 7.119, 24.337], [9.763, 0.172, 20.78], [7.293, 2.408, 16.368], [6.777, 6.898, 14.718], [0.359, 3.615, 24.329], [9.49, 7.115, 22.856], [7.424, 1.66, 18.87], [9.758, 7.27, 20.654], [4.389, 5.336, 18.769], [3.283, 0.004, 18.831], [5.89, 1.949, 20.295], [6.908, 8.861, 23.963], [4.564, 0.232, 20.508], [3.126, 1.866, 22.577], [5.654, 8.86, 22.379], [9.488, 3.615, 22.855], [0.36, 0.114, 24.33], [2.925, 8.084, 14.312], [8.376, 8.864, 22.569], [4.493, 3.554, 20.69], [7.014, 6.955, 20.094], [4.238, 7.118, 22.867], [9.283, 5.39, 19.062], [8.055, 7.113, 24.386], [2.8, 3.615, 24.389], [4.481, 8.797, 18.78], [5.612, 3.617, 24.338], [1.823, 5.332, 18.722], [8.053, 3.615, 24.381], [1.651, 8.864, 23.963], [9.777, 3.486, 20.669], [0.358, 7.115, 24.33], [10.318, 7.074, 17.441], [7.112, 3.6, 20.612], [3.166, 7.054, 18.796], [2.042, 1.767, 18.716], [0.743, 1.828, 20.362], [0.402, 5.359, 22.373], [0.625, 0.974, 16.037], [1.652, 5.362, 23.961], [6.907, 5.365, 23.962], [4.558, 7.085, 20.719], [1.863, 0.071, 20.501], [7.381, 6.8, 17.324], [9.489, 0.116, 22.857], [3.124, 8.867, 22.577], [2.8, 0.115, 24.392], [3.124, 5.366, 22.575], [0.399, 1.863, 22.375], [8.055, 0.113, 24.384], [4.24, 0.116, 22.868], [7.11, 0.069, 20.775], [8.614, 7.374, 18.78], [0.697, 8.889, 20.243], [5.832, 8.716, 20.248], [4.24, 3.617, 22.866], [9.967, 1.721, 18.711], [3.093, 3.722, 18.948], [1.943, 9.007, 18.528], [0.401, 8.86, 22.375], [8.372, 1.864, 22.569], [1.653, 1.864, 23.961], [2.798, 7.115, 24.39], [0.512, 5.431, 20.239], [0.814, 2.346, 17.136], [3.397, 5.636, 14.795], [10.511, 8.939, 11.985], [8.203, 10.182, 12.378], [1.763, 3.603, 20.484], [9.944, 3.737, 17.144], [5.961, 0.475, 10.686], [5.859, 3.151, 16.909], [6.401, 2.303, 12.868], [7.229, 1.157, 11.603], [6.779, 4.282, 18.333], [9.613, 7.0, 14.886], [1.757, 7.172, 20.368], [1.354, 8.786, 16.091], [9.742, 9.205, 18.773], [4.784, 2.24, 18.491], [7.302, 9.125, 18.784], [8.404, 7.475, 12.397], [4.982, 10.299, 14.668], [10.035, 5.66, 16.232], [9.744, 4.805, 13.357], [8.191, 5.035, 15.598], [8.285, 6.114, 13.664], [8.386, 0.089, 19.384], [4.583, 2.303, 15.71], [1.083, 5.303, 15.455]]}, "run_times": ["melt and quench of 2 cells with the learned potential PET-MAD, 64 runs (170 atoms): 3,037 to 6,193 s each on 4 vCPUs (AMD EPYC, Intel Xeon).", "r²SCAN relaxation, 128 runs (170 atoms): 350 to 2,711 s each on 16 vCPUs (AMD EPYC, Intel Xeon).", "HSE06 single point, 4 runs (170 atoms): 1,071 to 3,193 s each on 16 vCPUs (AMD EPYC, Intel Xeon)."]}